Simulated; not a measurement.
{"formula": "MnFe3", "space_group": "Pm-3n", "property": "magnetocrystalline anisotropy and orbital moments", "method": {"name": "r²SCAN with spin–orbit coupling, by second variation with a local stand-in for r²SCAN's exchange–correlation kernel in the spins' response", "program": "dft", "known_error": "We haven't tested its orbital moments against measurements."}, "notes": ["In the calculated order, spins are parallel out to 2.30 Å, and opposed in all of the Fe–Mn pairs at 2.57 Å and in none of the Fe–Fe pairs at 2.82 Å. The real crystal's pattern can be another.", "Orbital moments are means over a site's atoms, within atomic spheres, in second variation, and positive where parallel to the atom's spin.", "The finest k-mesh has 500 points, with 65 empty bands and a smearing of 0.1 eV.", "The remaining notes are on the crystal's structure and ground state.", "r²SCAN puts the magnetic metals Cr, Fe and Co too low in energy beside many of their compounds, so one that has been made can seem unstable, most of all where that element is among its competing phases.", "r²SCAN can give a metal moments that are too large, or that the real one lacks, and can choose the wrong order."], "caution": "The crystal's structure or ground state is in some doubt; see the notes after the results.", "structure": {"cell": {"a": 4.605}, "sites": [["Mn", "2a", 0, 0, 0], ["Fe", "6c", 0.25, 0, 0.5]], "relaxed_in": "r²SCAN", "starting_structure": "a calculated one from the Alexandria database"}, "values": {"anisotropy_constant_MJ_per_m3": null, "spin_magnetisation_T": 1.14, "orbital_moments_μB": {"spins along a": {"Mn": 0.004, "Fe": 0.042}}}, "ground_state": {"method": "r²SCAN", "program": "dft", "energy_above_hull_meV_per_atom": 123, "magnetic_order": "ferrimagnetic"}, "notes_on_the_results": {"notes": ["Spin–orbit coupling is added to the collinear state by second variation. In r²SCAN the spin moments within atomic spheres are Mn −3.24, Fe 2.73 μB.", "The crystal and its order are cubic, so to second order in the coupling no direction is favoured. The fourth-order constant that is left isn't calculated. In a metal it is usually some hundredths of a MJ/m³, but can be much more where an atom has a large orbital moment.", "The remaining notes are on the crystal's structure and ground state.", "Another structure of this formula, one from the Materials Project in space group P4/mmm, lies 43 meV per atom below the crystal."]}, "run_times": {"this_property": ["r²SCAN single point with force-theorem magnetic anisotropy (8 atoms, 500 k-points, spin-polarised): 50 s on 4 vCPUs (Intel Xeon)."]}}